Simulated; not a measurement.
{"formula": "Ba3NF3", "space_group": "P2_1/m", "property": "point defect", "of": {"defect": "F on N's site"}, "method": {"name": "HSE06 supercell at one k-point, with the atoms held where r²SCAN left them after a search in PBEsol, and corrected for its size", "program": "VASP 6.6.1, with our DFT code for the band gap and the permittivities, and pydefect 0.10.1 for the correction"}, "notes": ["Charges from +2 to 0 were calculated, in a supercell of 56 atoms whose images lie 11.1 Å apart. There, at one mean-value k-point, away from Γ, VASP relaxed ten defect structures with PBEsol, and then, with r²SCAN, the best at each charge that the defect held. A relaxation stops, often at its first step in the second functional, once it is predicted to gain under 4 meV more in the first or 8 meV in the second, and that gain is counted. One that runs out of steps may have up to 50 meV left. The size correction (after Kumagai and Oba) uses a static permittivity of 14 to 37 by axis.", "Only the nearest neighbours are listed, so longer bonds may be left out.", "The remaining notes are on the crystal's structure and ground state.", "The gap in r²SCAN is typically 20 to 30% too narrow, by our tests."], "caution": "Some of these results are doubtful; see the notes after them.", "values": {"host_band_gap_eV": 2.27, "stable_charges": [2, 1, 0], "further_charges_may_be_stable": true, "transition_levels": [{"charges": "+2/+1", "above_valence_band_eV": 1.92, "below_conduction_band_eV": 0.35}, {"charges": "+1/0", "above_valence_band_eV": null, "below_conduction_band_eV": null}]}, "structure": {"cell": {"a": 7.602, "b": 4.052, "c": 10.602, "beta": 102.14}, "sites": [["Ba", "2e", 0.0831, 0.25, 0.3677], ["Ba", "2e", 0.2247, 0.25, 0.9244], ["Ba", "2e", 0.5933, 0.25, 0.3453], ["N", "2e", 0.1675, 0.25, 0.657], ["F", "2e", 0.0103, 0.25, 0.108], ["F", "2e", 0.5544, 0.25, 0.0977], ["F", "2e", 0.6478, 0.25, 0.6053]], "relaxed_in": "r²SCAN", "starting_structure": "a calculated one from the Alexandria database"}, "ground_state": {"method": "r²SCAN", "program": "our DFT code", "energy_above_hull_meV_per_atom": 41, "magnetic_order": "none"}, "notes_on_the_results": {"notes": ["VASP then ran HSE06 on two of the defect's structures and on the perfect cell, with the atoms held. Those are the states that were stable in r²SCAN or might become so, and the hybrid hasn't tested any other charge. The valence-band top is the perfect cell's highest level, moved by r²SCAN's step from its k-point to the true top, and the gap of 2.3 eV is HSE06's by our DFT code.", "As the Fermi level rises through the gap, the defect's charge goes from +2 to +1, then 0. (+2/+1) lies 1.92 eV above the valence-band top and 0.35 eV below the conduction-band bottom. (+1/0) isn't settled: at a charge of 0, a further electron may well be held like the one before it, but this method can't show by how much. It isn't known whether the defect can turn negative.", "Counting from the valence-band top, the study from r²SCAN's energies, in the same gap, has (+2/+1) at 1.63 eV; (+1/0) not settled. That study's energy at a charge of +1 isn't plain r²SCAN's, whose self-interaction tends to spread a carrier. The trapped electron's energy is taken from its orbital, as calculated in the same structure without that carrier. Not all of that study's levels are settled.", "At a charge of +2, it has 6 Ba at 2.88 to 3.08 Å, where N had 6 Ba at 2.73 to 3.00 Å. At a charge of +1, with one unpaired electron and 64% of the atoms' spin on three Ba, it has 5 Ba at 2.80 to 2.90 Å, where N had 6 Ba at 2.73 to 3.00 Å (of which 1 Ba is now 3.63 Å away), and lies 0.3 Å off the site.", "With self-interaction taken out, the study in r²SCAN traps an electron 0.64 eV from the conduction-band bottom, at a charge of +1. Methods can differ by half an eV or more on such a carrier, even on one structure."], "on_the_method": {"known_error": "This sort of defect wasn't checked systematically, but donors' levels deeper than 0.1 eV were 0.3 eV from measured ones on average, and anion vacancies' 0.5 eV."}}, "run_times": {"this_property": ["Our DFT code, r²SCAN single point (14 atoms, 30 k-points): 10 s on 4 vCPUs (Intel Xeon).", "Our DFT code, HSE06 single point with band energies (14 atoms, 30 k-points, bands at 5 k-points): 84 s on 16 vCPUs (AMD EPYC).", "Our DFT code, r²SCAN single point with band energies (14 atoms, 70 k-points, bands at 4 k-points): 17 s on 4 vCPUs (Intel Xeon).", "Our DFT code, r²SCAN DFPT Γ-point phonons, permittivity and Born charges with their ground state (14 atoms, 48 k-points, further k-points of its own for the field's response): 52 s on 16 vCPUs (AMD EPYC).", "pydefect, finite-size charge corrections, 11 runs: 2 to 6 s each on 4 vCPUs (AMD EPYC), summing to 36 s.", "Its runs, timed or not, include those on the perfect crystal, and the semilocal search for the defect's structures."]}}